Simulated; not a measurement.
{"step": "Si–Si + H₂O → Si–OH + H–Si", "site": "one of the stack's own Si–Si bonds", "place": "1.6 Å into the Si from interface 1, Si(001) under SiO₂", "stack": "SiO₂ on Si(001) (model 3)", "series": ["the reactions of one bond (at Si89–Si104, one of the stack's own Si–Si bonds) in a stack of SiO₂ on Si(001) (model 3), by the reagent"], "model": "The clean cell has 208 atoms and is 10.9 × 10.9 Å in the plane. It repeats 18 Å of Si and 12 Å of amorphous SiO₂, with no vacuum. In the plane the Si has r²SCAN's lattice constant (a = 5.444 Å). The film is one small, fully bonded network of about 2.2 g/cm³, which stands in for the glass. The channel's atoms with one, two and three bonds to O number 2, 5 and 2 at interface 1, and 2, 5 and 0 at interface 2. The cell is one of 48 networks that were annealed by switching bonds under a model of springs, with six H atoms on chosen sorts of site. The learned potential PET-MAD relaxed the lowest, and r²SCAN chose among eight for a low energy, a clean gap, a small field in the channel and a usual density. The cell was aged until 47 anneals and pushes with PET-MAD proposed nothing that r²SCAN put 0.01 eV lower. r²SCAN then relaxed its atoms and its period. A real interface has many local structures, and this is only one. The disorder of so small a cell leaves a built-in field of about 0.5 V/nm in the film, in HSE06, which shifts its levels with depth.", "method": "Plane-wave PAW DFT in our DFT code, with waves that fade out about a cutoff of 510 eV and end at 561, the one k-point (¼, ¼, ¼) and 0.01 eV of Gaussian smearing. A model of springs sketched routes for this step, with its possible partners and the sides from which they meet. A learned potential followed those, and proposed 4 routes. The meta-GGA r²SCAN took a single point at each one's top, and relaxed the ends of each, with all atoms free in a fixed lattice. It ran a climbing-image nudged elastic band of five inner images on 2 of them, and the one with about the lowest top is given, with a preference for the named bonds and for low ends. The screened hybrid HSE06 then relaxed that route's ends and band again. The values in the double range-separated hybrid HISS are single points on HSE06's structures. The values in r²SCAN+rVV10 and the GGA RPBE are single points on r²SCAN's structures. The periodic images of each stage's fitted dipole are removed by this study's own model of layered dielectrics. Every functional's start, top and end were solved with a search for lower electronic states. This is one step at one site of one model, and another mechanism can be lower. The energies have no vibrations, tunnelling or temperature.", "known_errors": "Against 10 measured activation energies of H₂'s reaction with dangling bonds and of the H's loss, with zero-point terms, HSE06 was 0.35 eV off on average (16% of their size). That missed our marks, but beat predicting no change between like cases. The others' mean misses were: HISS 0.36 eV (17%), r²SCAN 0.39 eV (18%). At the Si and Ge of a channel, its barriers counted from H₂ in the gas were on average 0.33 eV too low (21%), and its energies to free an H atom 0.48 eV too high (18%). Some of the measured barriers count from H₂ dissolved in the oxide, which could move that first error by 0.1 eV (6%) either way. Those are all in Si, SiGe, SiC or SiO₂, and no other material's, passivant's or step's energy was checked. In 162 cases drawn at random, a wider search from another seed found a top over 0.1 eV lower in r²SCAN for 11, by up to 1.05 eV (65% of its barrier). In 124 cases, VASP's r²SCAN barrier on the same structures differed by 0.01 eV on average (0.9%).", "notes": ["In HSE06 and r²SCAN an atom over 5 Å away moves by over 0.4 Å between the ends, so the energies may include a change in the stack itself."], "conventions": "The reaction energy is the end's less the start's. Each is this route's own local minimum, with the reactants or the products side by side, and their lowest form can lie well under it. Atoms keep their numbers in the clean stack, but for added ones and the site's own H, which follow those, and z runs across the layers. Each near atom is given in one periodic image, so a bond may cross the cell's edge. An IAO charge is an atom's charge in our DFT code's intrinsic atomic orbitals.", "bonds_in_HSE06": {"broken": ["Si89–Si104", "O209–H211"], "formed": ["Si89–H211", "Si104–O209"]}, "barrier_eV": {"HSE06": 2.96, "HISS": 3.12, "r²SCAN": 2.92, "r²SCAN+rVV10": 2.95, "RPBE": 2.95}, "reverse_barrier_eV": {"HSE06": 3.25, "HISS": 3.49, "r²SCAN": 3.22, "r²SCAN+rVV10": 3.21, "RPBE": 3.08}, "reaction_energy_eV": {"HSE06": -0.29, "HISS": -0.37, "r²SCAN": -0.3, "r²SCAN+rVV10": -0.26, "RPBE": -0.13}, "eV over the neutral site alone and H₂O in the gas": {"start": {"HSE06": 0.24, "HISS": 0.16, "r²SCAN": -0.04, "r²SCAN+rVV10": -0.26, "RPBE": 0.76}, "top": {"HSE06": 3.2, "HISS": 3.28, "r²SCAN": 2.89, "r²SCAN+rVV10": 2.69, "RPBE": 3.71}, "end": {"HSE06": -0.05, "HISS": -0.21, "r²SCAN": -0.33, "r²SCAN+rVV10": -0.52, "RPBE": 0.62}}, "agreement_of_the_functionals": {"spread_of_the_barrier": "0.20 eV, or 7% of HSE06's barrier", "all_give_the_reaction_energy_one_sign": true}, "paths": {"HSE06": {"distance_along_it_angstrom": [0.0, 2.16, 4.81, 7.56, 9.36, 12.36, 15.07], "uncorrected_energy_eV": [0.0, 0.45, 1.0, 1.43, 2.96, 0.83, -0.29], "lengths_angstrom": {"Si89–Si104": [2.33, 2.31, 2.29, 2.33, 2.59, 3.14, 3.4], "Si89–H211": [6.25, 4.6, 3.97, 3.08, 1.77, 1.5, 1.49], "Si104–O209": [3.62, 3.19, 2.92, 1.94, 1.79, 1.65, 1.64], "O209–H211": [0.97, 0.96, 0.96, 0.98, 1.32, 3.22, 4.04]}}, "r²SCAN": {"distance_along_it_angstrom": [0.0, 1.06, 3.79, 6.58, 8.14, 11.07, 13.93], "uncorrected_energy_eV": [0.0, 0.11, 1.45, 1.49, 2.92, 0.76, -0.3], "lengths_angstrom": {"Si89–Si104": [2.33, 2.32, 2.34, 2.33, 2.56, 3.13, 3.4], "Si89–H211": [6.28, 5.91, 4.42, 3.13, 1.8, 1.51, 1.49], "Si104–O209": [3.61, 3.19, 1.94, 1.94, 1.81, 1.66, 1.64], "O209–H211": [0.97, 0.97, 0.97, 0.97, 1.32, 3.13, 4.04]}}}, "hydrogen's_vibrations_in_r²SCAN": {"moving_atoms_with_all_others_held": ["H211"], "harmonic_modes_per_cm": {"start": [600, 1167, 3543], "top": ["1162i", 913, 1786], "end": [660, 806, 2111]}, "zero_point_energy_to_add_eV": {"barrier": {"H": -0.162, "D": -0.114}, "reverse_barrier": {"H": -0.054, "D": -0.039}, "reaction_energy": {"H": -0.107, "D": -0.076}}}, "rates": {"about": "Estimates as (kT/h) exp(−barrier/kT), with any zero-point term above, and with no entropy or tunnelling. They are for atoms that already lie as at that end, so the supply of a reactant isn't in them. A barrier under 0.15 eV has none, nor has a path with no top between its ends, or an end that is held or that lies over a dip. The isotope ratio is from the harmonic partition functions of the modes above. An error of 0.1 eV is a factor of 18 at 125 °C, and of 6 at 400 °C.", "forward at 125 °C": {"log10_per_second": {"HSE06": -22.5, "HISS": -24.5, "r²SCAN": -22.0, "r²SCAN+rVV10": -22.4, "RPBE": -22.4}, "spread_in_decades": 2.5, "rate_over_that_with_D_for_every_moving_H": 4.3}, "forward at 400 °C": {"log10_per_second": {"HSE06": -7.8, "HISS": -9.0, "r²SCAN": -7.5, "r²SCAN+rVV10": -7.7, "RPBE": -7.7}, "spread_in_decades": 1.5, "rate_over_that_with_D_for_every_moving_H": 2.5}, "reverse at 125 °C": {"log10_per_second": {"HSE06": -27.5, "HISS": -30.6, "r²SCAN": -27.2, "r²SCAN+rVV10": -27.0, "RPBE": -25.4}, "spread_in_decades": 5.2, "rate_over_that_with_D_for_every_moving_H": 1.8}, "reverse at 400 °C": {"log10_per_second": {"HSE06": -10.8, "HISS": -12.6, "r²SCAN": -10.6, "r²SCAN+rVV10": -10.5, "RPBE": -9.5}, "spread_in_decades": 3.1, "rate_over_that_with_D_for_every_moving_H": 1.6}}, "electrons_in_HSE06": {"gap of Si, eV": 1.13, "start": {"iao_charges": {"O209": -0.74, "H210": 0.39, "H211": 0.39, "Si89": 0.48, "Si104": 1.0}}, "top": {"iao_charges": {"O209": -0.76, "H210": 0.39, "H211": 0.2, "Si89": 0.48, "Si104": 1.23}}, "end": {"iao_charges": {"O209": -0.84, "H210": 0.38, "H211": -0.16, "Si89": 0.68, "Si104": 1.43}}}, "ends_in_HSE06": {"start": [{"atom": "O209", "bonds_angstrom": {"H210": 0.962, "H211": 0.968}, "bond_angles_degrees": [104.8]}, {"atom": "H210", "bonds_angstrom": {"O209": 0.962}}, {"atom": "H211", "bonds_angstrom": {"O209": 0.968}}, {"atom": "Si89", "bonds_angstrom": {"O107": 1.637, "Si83": 2.316, "Si104": 2.329, "Si86": 2.33}, "bond_angles_degrees": [101.2, 104.0, 106.6, 111.9, 113.7, 118.5]}, {"atom": "Si104", "bonds_angstrom": {"O196": 1.637, "O144": 1.661, "Si96": 2.302, "Si89": 2.329}, "bond_angles_degrees": [106.6, 107.0, 107.8, 108.6, 110.4, 116.2]}], "end": [{"atom": "O209", "bonds_angstrom": {"H210": 0.969, "Si104": 1.639}, "bond_angles_degrees": [116.1]}, {"atom": "H210", "bonds_angstrom": {"O209": 0.969}}, {"atom": "H211", "bonds_angstrom": {"Si89": 1.488}}, {"atom": "Si89", "bonds_angstrom": {"H211": 1.488, "O107": 1.62, "Si83": 2.295, "Si86": 2.309}, "bond_angles_degrees": [99.8, 102.1, 107.2, 111.3, 113.9, 120.1]}, {"atom": "Si104", "bonds_angstrom": {"O196": 1.636, "O209": 1.639, "O144": 1.639, "Si96": 2.316}, "bond_angles_degrees": [96.7, 105.1, 106.6, 110.7, 113.3, 123.7]}]}, "near_atoms_in_HSE06_angstrom": {"start": {"H211": [-2.2, -1.88, 3.47], "O209": [-2.69, -2.08, 2.66], "Si104": [-1.16, -0.81, -0.37], "Si89": [0.3, 0.21, -1.86], "H210": [-2.64, -1.27, 2.14], "O107": [1.37, 1.2, -1.1], "O196": [-0.48, -1.56, 0.91], "O144": [-2.24, 0.3, 0.24], "Si97": [1.14, 2.34, 0.01], "Si86": [-0.98, 1.66, -3.17], "Si131": [0.06, -2.87, 1.72], "Si83": [1.74, -1.13, -3.1], "Si96": [-2.34, -2.38, -1.57], "Si101": [-3.3, 1.46, -0.28], "O204": [0.42, -2.35, 3.22], "Si134": [0.39, -1.06, 4.18], "O179": [-1.19, -0.74, 4.48], "Si122": [-1.97, 0.69, 4.43], "Si88": [-0.91, -3.77, -2.87], "Si87": [-3.69, -1.04, -2.96], "Si103": [-3.68, -3.42, 0.08], "O191": [-0.98, -4.13, 1.71], "O174": [-4.78, -0.59, 1.95], "O169": [-3.48, 0.39, 4.02], "Si105": [-5.24, -1.98, 1.16], "Si125": [-2.56, -4.51, 1.95], "Si135": [-4.93, -0.1, 3.49], "O201": [-2.72, -4.47, 3.59]}, "top, those over 0.1 Å from the start": {"H211": [0.0, 0.0, 0.0], "O209": [-0.5, -0.1, 1.22], "Si104": [-1.35, -0.97, -0.1], "Si89": [0.3, 0.19, -1.74], "H210": [-1.02, 0.69, 1.4], "O107": [1.32, 1.2, -0.93], "O196": [-0.82, -2.36, 0.65], "O144": [-2.58, 0.13, 0.08], "Si97": [1.19, 2.46, 0.09], "Si86": [-1.02, 1.59, -3.09], "Si131": [0.01, -3.2, 1.75], "Si101": [-3.49, 1.42, -0.34], "O204": [0.4, -2.39, 3.09], "Si134": [0.33, -1.12, 4.09], "O179": [-1.25, -0.84, 4.34], "Si122": [-1.98, 0.6, 4.38], "Si103": [-3.59, -3.47, 0.07], "O191": [-0.95, -4.48, 2.01], "O174": [-4.61, -0.76, 2.05], "O169": [-3.54, 0.39, 4.11], "Si105": [-5.16, -2.08, 1.21], "Si125": [-2.57, -4.69, 1.98], "O201": [-2.95, -4.3, 3.52]}, "end, those over 0.1 Å from the start": {"H211": [-0.74, -0.87, -1.84], "O209": [-2.39, -1.56, 1.78], "Si104": [-1.68, -1.14, 0.36], "Si89": [0.28, 0.18, -2.07], "H210": [-3.2, -1.09, 2.01], "O107": [0.74, 0.74, -0.62], "O196": [-0.18, -1.68, 0.73], "O144": [-2.05, 0.44, 0.16], "Si97": [0.98, 2.18, 0.06], "Si86": [-0.92, 1.77, -3.24], "Si131": [0.12, -2.97, 1.7], "Si83": [1.89, -1.06, -3.14], "Si96": [-2.41, -2.4, -1.44], "O204": [0.41, -2.47, 3.21], "Si134": [0.34, -1.19, 4.19], "O179": [-1.22, -0.91, 4.55], "Si122": [-2.02, 0.49, 4.45], "Si103": [-3.83, -3.52, 0.06], "O174": [-4.81, -0.75, 2.07], "O169": [-3.57, 0.17, 4.14], "Si105": [-5.38, -2.07, 1.19], "Si135": [-5.03, -0.2, 3.6], "O201": [-2.84, -4.23, 3.51]}}, "other_routes_in_r²SCAN": ["Its top lies 0.60 eV under the given one's, and in it Si84–Si92 also breaks, Si89–H211 also forms, Si92–O209 also forms and Si89–O209 doesn't change as named."], "run_times": ["r²SCAN relaxation in our DFT code (208 atoms): 37 s on 16 vCPUs (AMD EPYC).", "r²SCAN single point with a search for lower states in our DFT code, 4 runs (208 to 211 atoms): 67 to 194 s each on 16 vCPUs (AMD EPYC, AMD EPYC 9755, Intel Xeon).", "sketches of the reaction's routes from a model of springs: 5 s on 2 vCPUs (AMD EPYC).", "searches for saddles and their ends with a learned potential, and not DFT (211 atoms): 37 s on one shared H100.", "r²SCAN single point in our DFT code, 4 runs (211 atoms): 34 to 58 s each on 16 vCPUs (AMD EPYC 9755, Intel Xeon 6975P-C).", "r²SCAN relaxation of a reaction's end in our DFT code, 8 runs (211 atoms): 63 to 194 s each on 16 vCPUs (AMD EPYC, AMD EPYC 9755, Intel Xeon).", "r²SCAN elastic band in our DFT code, 2 runs (211 atoms): 477 to 1,907 s each on 16 vCPUs (AMD EPYC 9R45, Intel Xeon).", "HSE06 relaxation in our DFT code (208 atoms): 17 s on one H200.", "HSE06 single point with a search for lower states in our DFT code (208 atoms): 27 s on one H200.", "HSE06 relaxation of a reaction's end in our DFT code, 2 runs (211 atoms): 248 to 413 s each on 16 vCPUs (AMD EPYC, AMD EPYC 9755).", "HSE06 elastic band in our DFT code (211 atoms): 101 s on one H100.", "HSE06 single point with a search for lower states in our DFT code, 3 runs (211 atoms): 26 to 27 s each on one H100.", "HISS single point with a search for lower states in our DFT code, 3 runs (211 atoms): 41 to 42 s each on one H100.", "HISS single point with a search for lower states in our DFT code (208 atoms): 50 s on one H200.", "RPBE single point with a search for lower states in our DFT code, 4 runs (208 to 211 atoms): 53 to 116 s each on 16 vCPUs (AMD EPYC, Intel Xeon).", "r²SCAN+rVV10 single point with a search for lower states in our DFT code, 4 runs (208 to 211 atoms): 71 to 221 s each on 16 vCPUs (AMD EPYC, Intel Xeon).", "r²SCAN displacements of hydrogen in our DFT code, 3 runs (211 atoms): 97 to 237 s each on 16 vCPUs (AMD EPYC, Intel Xeon)."]}